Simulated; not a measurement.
{"formula": "PbGa2Se2S2", "space_group": "Cccm", "property": "refractive index and optical absorption", "method": {"name": "r²SCAN with spin–orbit coupling, by independent particles, with the shift that would give HSE06's gap without the coupling, and without excitons, local fields or phonons", "program": "dft", "known_error": "In our tests it missed 15 measured gaps of compounds of Tl, Pb or Bi by 0.4 eV on average, mostly too low, and eight refractive indices were 4% too high."}, "notes": ["Each transition is smeared by 0.1 eV, which limits how well an onset is placed.", "The remaining notes are on the crystal's structure and ground state.", "The gap in r²SCAN+rVV10 is typically 20 to 30% too narrow, by our tests.", "With spin–orbit coupling a gap in r²SCAN+rVV10 is usually too narrow, so it needn't be nearer the real one than the gap without."], "structure": {"cell": {"a": 6.144, "b": 10.493, "c": 10.685}, "sites": [["Pb", "4a", 0, 0, 0.25], ["Ga", "8l", 0.0061, 0.2644, 0], ["Se", "8k", 0.25, 0.25, 0.3287], ["S", "8l", 0.2286, 0.0853, 0]], "relaxed_in": "r²SCAN+rVV10", "starting_structure": "a calculated one, made by putting other elements into a structure from the Materials Project or the Crystallography Open Database and relaxing it with the learned potential PET-OMat"}, "values": {"refractive_index_at_long_wavelengths": 2.78, "electronic_permittivity": 7.72, "refractive_index_at_589_nm": 3.1, "refractive_index_at_589_nm_by_polarisation": {"along a": 3.05, "along b": 3.2, "along c": 3.05}, "birefringence_at_long_wavelengths": 0.065, "birefringence_at_589_nm": 0.148, "abbe_number": null, "onset_of_direct_absorption_at_1_per_μm_eV": 2.64, "onset_above_band_gap_eV": 0.12, "onset_of_direct_absorption_at_10_per_μm_eV": 2.83, "direct_absorption_at_589_nm_per_μm": 0, "efficiency_of_an_ideal_solar_cell_0.5_μm_thick_by_direct_absorption_percent": 9.8}, "ground_state": {"method": "r²SCAN+rVV10", "program": "dft", "energy_above_hull_meV_per_atom": 16, "magnetic_order": "none"}, "notes_on_the_results": {"notes": ["Every transition is moved up by 0.45 eV, which without the coupling would make the least direct gap 3.10 eV, as in HSE06. The coupling narrows r²SCAN's least direct gap by 0.54 eV, to 2.11 eV, which the shift makes 2.56 eV. It narrows r²SCAN's band gap by 0.36 eV, and the same change turns the 2.88 eV in HSE06 into 2.52 eV.", "The polarisations' onsets lie close together: their spread, from where one reaches 1 per μm to where all do, is 0.03 eV.", "Up to 10 eV, the mean ε₂, smoothed by 0.1 eV, has a peak of 11 at 5.1 eV.", "The mean index rises by 0.4043 from 656 to 486 nm, for an Abbe number of 5.2, which doesn't count, since the crystal absorbs at or near those wavelengths.", "Sunlight (AM1.5G) offers 6.0 mA/cm² above the band gap of 2.52 eV, of which a film 500 nm thick on a mirror, with no reflection at its front, absorbs 4.8. With only the radiative loss of a perfect absorber with that gap, a film's efficiency would be 9.8%.", "Without the coupling, by the same functional and shift, absorption would reach 1 per μm at 3.11 eV, which is 0.23 eV above its band gap of 2.88 eV; the spread between polarisations would be 0.20 eV; the index at 589 nm would be 2.95; the Abbe number would be 9.0; a film's efficiency would be 3.1%."]}, "run_times": {"this_property": ["r²SCAN single point, 2 runs (14 atoms): 16 s (32 k-points) and 33 s (108 k-points) on 4 vCPUs (Intel Xeon).", "r²SCAN single point with band energies (14 atoms, 32 k-points, bands at 57 k-points): 5 s on 16 vCPUs (AMD EPYC).", "r²SCAN single point with band energies, 3 runs (14 atoms, 32 k-points): from 24 s (bands at 17 k-points) to 30 s (bands at 29 k-points) on 4 vCPUs (Intel Xeon), summing to 78 s.", "HSE06 single point with band energies (14 atoms, 32 k-points, bands at 7 k-points): 26 s on 16 vCPUs (Intel Xeon).", "r²SCAN+SOC single point with band energies (14 atoms, 32 k-points, with a search for the band edges over many further k-points): 29 s on 16 vCPUs (Intel Xeon).", "r²SCAN+SOC single point with independent-particle optics (14 atoms, 75 k-points, 2,025-point k-mesh for the optics, 296 bands): 28 min on 16 vCPUs (Intel Xeon).", "r²SCAN single point with independent-particle optics (14 atoms, 75 k-points, 2,025-point k-mesh for the optics, 148 bands): 65 s on 16 vCPUs (AMD EPYC).", "r²SCAN single point with independent-particle optics (14 atoms, 48 k-points, 24-point k-mesh for the optics, 148 bands, k·p interpolation between the k-points): 1.8 min on 4 vCPUs (Intel Xeon).", "Together these used 8.4 vCPU-hours."]}}